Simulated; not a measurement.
{"formula": "Ag3MnBr7", "space_group": "Cm", "property": "electric field gradients and quadrupole couplings", "method": {"name": "r²SCAN+U+rVV10 (U = 1.7 eV on Mn)", "program": "dft", "known_error": "In our tests on 74 crystals, none a known magnet or with a U, 83 quadrupole couplings lay typically 10% from the measured ones, but small ones can be far off, and in four salts with nearly degenerate d orbitals Fe's Mössbauer splittings were mostly 1.6 to 3 times too large."}, "notes": ["The gradients are for atoms at rest. Vzz is the tensor's principal value of largest size. A coupling is the size of eQVzz/h, for the isotope's tabulated quadrupole moment Q (Stone, IAEA, INDC(NDS)-0833, 2021). A site's number counts its element's sites in the structure's order.", "The gradients are those of the magnetic state, whose order, uneven filling of the orbitals or slight distortion can give a site a gradient or an asymmetry that the structure's symmetry forbids. Where it makes a site's atoms differ, the largest is given. An NQR line leaves out the hyperfine field of that order, which would split it.", "The remaining notes are on the crystal's structure and ground state.", "r²SCAN+U+rVV10 can choose the wrong magnetic order, or give one to a crystal that really has none."], "caution": "Some of these results are doubtful; see the notes after them.", "values": {"sites": {"Ag1": {"Vzz_1e21_V_per_m2": -3.76, "asymmetry": 0.1}, "Ag2": {"Vzz_1e21_V_per_m2": -4.2, "asymmetry": 0.45}, "Mn": {"Vzz_1e21_V_per_m2": 0.31, "asymmetry": 0.2, "isotope": "55Mn", "quadrupole_coupling_size_MHz": 2.44, "highest_NQR_line_MHz": 0.728}, "Br1": {"Vzz_1e21_V_per_m2": -20.6, "asymmetry": 0.18, "Vzz_axis": "at 80° to its shortest bond (to Ag)", "isotope": "79Br", "quadrupole_coupling_size_MHz": 154, "highest_NQR_line_MHz": 77.4}, "Br2": {"Vzz_1e21_V_per_m2": 33.0, "asymmetry": 0.52, "Vzz_axis": "at 20° to its shortest bond (to Mn)", "isotope": "79Br", "quadrupole_coupling_size_MHz": 247, "highest_NQR_line_MHz": 129}, "Br3": {"Vzz_1e21_V_per_m2": 11.7, "asymmetry": 0.31, "Vzz_axis": "at 78° to its shortest bond (to Mn)", "isotope": "79Br", "quadrupole_coupling_size_MHz": 87.4, "highest_NQR_line_MHz": 44.4}, "Br4": {"Vzz_1e21_V_per_m2": 17.3, "asymmetry": 0.54, "Vzz_axis": "at 25° to its shortest bond (to Ag)", "isotope": "79Br", "quadrupole_coupling_size_MHz": 129, "highest_NQR_line_MHz": 67.6}, "Br5": {"Vzz_1e21_V_per_m2": -31.2, "asymmetry": 0.78, "Vzz_axis": "at 85° to its shortest bond (to Mn)", "isotope": "79Br", "quadrupole_coupling_size_MHz": 233, "highest_NQR_line_MHz": 128}}}, "structure": {"cell": {"a": 12.907, "b": 7.663, "c": 7.722, "beta": 121.89}, "sites": [["Ag", "2a", 0, 0, 0], ["Ag", "4b", -0.092, 0.2951, 0.4337], ["Mn", "2a", 0.5161, 0, -0.0482], ["Br", "2a", -0.0146, 0, 0.3553], ["Br", "2a", 0.395, 0, 0.1349], ["Br", "2a", 0.5978, 0, 0.7033], ["Br", "4b", -0.1388, 0.2437, 0.7338], ["Br", "4b", 0.1662, 0.2515, 0.1825]], "relaxed_in": "r²SCAN+U+rVV10 (U = 1.7 eV on Mn)", "starting_structure": "a calculated one from the Alexandria database"}, "ground_state": {"method": "r²SCAN+U+rVV10", "program": "dft", "energy_above_hull_meV_per_atom": 88, "magnetic_order": "ferromagnetic"}, "notes_on_the_results": {"notes": ["By Löwdin's projections, Br1's p orbital along the axis of Vzz holds 1.96 electrons, and the two across it 1.81 each on average; Br2's p orbital along the axis of Vzz holds 1.66 electrons, and the two across it 1.90 each on average; Br5's p orbital along the axis of Vzz holds 1.97 electrons, and the two across it 1.74 each on average. These counts move charge from anions to cations, so they compare only between sites with like neighbours, and to about 0.03 electron. In our tests such counts followed large changes of a gradient, but not always those of about 10%.", "At Ag1, Ag2 and Mn, a coarser mesh of k-points may change the gradient by up to a quarter, or by 0.04 × 10²¹ V/m² where it is small.", "The remaining notes are on the crystal's structure and ground state.", "The crystal's relaxation moved far from the starting structure.", "The electrons with a U may settle in several states, and this is the lowest that a search found in this cell.", "The crystal comes out as a metal with its U, which suits insulators: a U favours moments, and an order of charges or orbitals that would open a gap can be missed."]}, "run_times": {"this_property": ["r²SCAN+U+rVV10 single point with electric field gradients, 2 runs (11 atoms, spin-polarised): 3.0 min (294 k-points) and 4.3 min (675 k-points) on 16 vCPUs (Intel Xeon).", "r²SCAN+U+rVV10 single point (11 atoms, 294 k-points, spin-polarised): 2.8 min on 16 vCPUs (Intel Xeon).", "Together these used 2.7 vCPU-hours."]}}